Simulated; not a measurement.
{"formula": "AgTaS3", "space_group": "Cmcm", "property": "phonon spectrum", "method": {"name": "harmonic phonons by finite displacements in r²SCAN", "program": "The DFT code for the forces and phonopy 4.13 for the interpolation, with our own scripts for the force constants and sums", "known_error": "In our tests on crystals that r²SCAN makes metals without moments, the entropy at 298 K was typically 2% from the measured one and at worst 13% too low (13 crystals), the highest optical frequency at Γ, without any longitudinal shift, typically 4% and at worst 14% (14), and the zone's boundary wasn't tested."}, "notes": ["The force constants are from frozen waves at 12 distinct wavevectors, on a superlattice that is at least 15 Å across. The softest waves were calculated again with more k-points.", "The electrons are smeared by 0.15 eV, which weakens any anomaly that comes from the Fermi surface.", "The sums over the modes are given whether or not the crystal survives to each temperature, and leave out anharmonicity, thermal expansion and the electrons' part.", "The k-points can move a metal's low modes far: in our tests a denser mesh raised one by half in one metal, and made a large imaginary one real in another.", "An instability that the Fermi surface causes between the calculated wavevectors could be missed, as could a weak one to a uniform strain.", "The Debye temperature is that of a Debye spectrum with the same mean frequency, and can lie far from the usual one, which rests on the sound waves.", "The dispersion's lines are in the reciprocal axes of the conventional cell, and run from Γ up to the wave that doubles the primitive cell. A point with * is interpolated, which is least sure for the lowest branches, and can make a real mode imaginary.", "Wavevectors q are in the reciprocal axes of the conventional cell. After ≡ comes the shortest equivalent one.", "The values leave out spin–orbit coupling.", "The remaining notes are on the crystal's structure and ground state.", "A real form can lie above another if it is made at high pressure or temperature. DFT can also misrank two forms, as r²SCAN puts rutile above anatase, and hcp Co above bcc.", "r²SCAN puts Cu's and Ag's filled d levels too high, so such a compound's gap is typically 0.6 to 1.1 eV too narrow, and can close."], "caution": "Some of these results are doubtful; see the notes after them.", "values": {"has_imaginary_modes": false, "highest_frequency_cm-1": 391, "optical_frequencies_at_gamma_cm-1": [29, 32, 42, 55, 109, 111, 125, 159, 163, 184, 201, 204, 211, 248, 262, 272, 277, 278, 298, 305, 315, 338, 341, 349, 353, 377, 388], "frequencies_at_zone_boundary_cm-1": {"q = (1, 0, 0) ≡ (0, 1, 0)": [22, 27, 29, 38, 50, 58, 78, 97, 107, 111, 163, 163, 165, 201, 203, 212, 249, 270, 276, 278, 282, 294, 299, 327, 332, 343, 353, 362, 379, 382], "q = (1, 0, 1/2) ≡ (0, 1, 1/2)": [28, 28, 44, 44, 59, 59, 73, 73, 119, 119, 149, 149, 201, 201, 223, 223, 244, 244, 292, 292, 295, 295, 303, 303, 330, 330, 351, 351, 391, 391], "q = (0, 0, 1/2)": [28, 28, 42, 42, 70, 70, 72, 72, 122, 122, 132, 132, 202, 202, 228, 228, 245, 245, 286, 286, 292, 292, 306, 306, 328, 328, 353, 353, 390, 390], "q = (1/2, 1/2, 0)": [33, 36, 36, 43, 98, 120, 121, 131, 132, 133, 163, 168, 217, 219, 257, 258, 281, 286, 286, 290, 300, 302, 311, 323, 341, 343, 349, 353, 372, 375], "q = (1/2, 1/2, 1/2)": [36, 36, 39, 39, 112, 112, 118, 118, 140, 140, 166, 166, 233, 233, 247, 247, 268, 268, 295, 295, 312, 312, 322, 322, 340, 340, 359, 359, 362, 362]}, "dispersion_cm-1": {"(ζ, 0, 0)": {"ζ = 0": [0, 0, 0, 29, 32, 42, 55, 109, 111, 125, 159, 163, 184, 201, 204, 211, 248, 262, 272, 277, 278, 298, 305, 315, 338, 341, 349, 353, 377, 388], "ζ = 1/2*": [33, 35, 36, 43, 98, 120, 121, 131, 132, 133, 164, 167, 218, 218, 255, 259, 282, 285, 286, 292, 297, 302, 312, 323, 343, 343, 348, 353, 372, 375], "ζ = 1": [22, 27, 29, 38, 50, 58, 78, 97, 107, 111, 163, 163, 165, 201, 203, 212, 249, 270, 276, 278, 282, 294, 299, 327, 332, 343, 353, 362, 379, 382]}, "(0, ζ, 0)": {"ζ = 0": [0, 0, 0, 29, 32, 42, 55, 109, 111, 125, 159, 163, 184, 201, 204, 211, 248, 262, 272, 277, 278, 298, 305, 315, 338, 341, 349, 353, 377, 388], "ζ = 1/2*": [11, 29, 30, 32, 42, 45, 60, 104, 111, 119, 161, 164, 173, 201, 204, 212, 248, 270, 271, 276, 278, 299, 301, 320, 336, 342, 353, 356, 377, 386], "ζ = 1": [22, 27, 29, 38, 50, 58, 78, 97, 107, 111, 163, 163, 165, 201, 203, 212, 249, 270, 276, 278, 282, 294, 299, 327, 332, 343, 353, 362, 379, 382]}, "(0, 0, ζ)": {"ζ = 0": [0, 0, 0, 29, 32, 42, 55, 109, 111, 125, 159, 163, 184, 201, 204, 211, 248, 262, 272, 277, 278, 298, 305, 315, 338, 341, 349, 353, 377, 388], "ζ = 1/4*": [25, 28, 29, 40, 40, 57, 66, 98, 107, 115, 149, 155, 197, 202, 209, 222, 242, 264, 273, 280, 285, 296, 298, 320, 330, 337, 350, 351, 385, 388], "ζ = 1/2": [28, 28, 42, 42, 70, 70, 72, 72, 122, 122, 132, 132, 202, 202, 228, 228, 245, 245, 286, 286, 292, 292, 306, 306, 328, 328, 353, 353, 390, 390]}}, "density_of_states": {"bin_width_cm-1": 20, "percent_of_modes": [0, 10, 5, 2, 3, 7, 5, 5, 2, 1, 3, 5, 5, 7, 8, 9, 6, 8, 5, 2]}, "mean_frequency_cm-1": 215, "mean_frequency_by_element_cm-1": {"Ag": 74, "Ta": 147, "S": 285}, "debye_temperature_of_the_mean_frequency_K": 413, "widest_gap_cm-1": 0, "zero_point_energy_meV_per_atom": 40.0, "vibrational_free_energy_meV_per_atom": {"50 K": 39, "100 K": 35, "200 K": 17, "298 K": -10, "600 K": -136, "1000 K": -360}, "vibrational_entropy_J_per_K_mol_atoms": {"50 K": 4.8, "100 K": 11.1, "200 K": 22.5, "298 K": 31.0, "600 K": 47.4, "1000 K": 60.0}, "isochoric_heat_capacity_J_per_K_mol_atoms": {"50 K": 6.3, "100 K": 12.6, "200 K": 19.9, "298 K": 22.4, "600 K": 24.3, "1000 K": 24.7}, "isochoric_specific_heat_at_298_K_J_per_g_K": 0.291, "mean_on_site_force_constant_N_per_m": {"Ag": 63, "Ta": 283, "S": 163}, "rms_displacement_along_one_axis_at_298_K_Å": {"Ag": 0.19, "Ta": 0.066, "S": 0.078}, "rms_displacement_along_one_axis_at_0_K_Å": {"Ag": 0.057, "Ta": 0.028, "S": 0.046}, "rms_displacement_by_axis_at_298_K_Å": {"Ag": {"a": 0.25, "b": 0.152, "c": 0.15}, "Ta": {"a": 0.065, "b": 0.074, "c": 0.058}, "S": {"a": 0.078, "b": 0.085, "c": 0.071}}}, "structure": {"cell": {"a": 3.387, "b": 14.137, "c": 7.781}, "sites": [["Ag", "4a", 0, 0, 0], ["Ta", "4c", 0, 0.2627, 0.25], ["S", "4c", 0, 0.8962, 0.25], ["S", "8f", 0, 0.3266, 0.5707]], "relaxed_in": "r²SCAN", "starting_structure": "a calculated one from the Materials Project"}, "ground_state": {"method": "r²SCAN", "program": "dft", "energy_above_hull_meV_per_atom": 11, "magnetic_order": "none"}, "notes_on_the_results": {"notes": ["The zone's boundary is listed only where a wave doubles the cell. The softest mode there has 66% of its kinetic energy on Ta and 34% on S, and moves the atoms mostly along a.", "The spectrum has no gap wider than 6 cm⁻¹.", "It's calculated as a metal, without LO–TO splitting, so if the real crystal has a gap, the top of each band of modes may be too low.", "The remaining notes are on the crystal's structure and ground state.", "The crystal's relaxation began in space group Cmc2_1 with 10 atoms in the primitive cell, and ended within 0.03 Å of the higher symmetry of space group Cmcm.", "The crystal lies 11 meV per atom above another structure of this formula, one from our own calculations in space group P-1."]}, "run_times": {"this_property": ["r²SCAN single point, 96 runs: from 11 s (10 atoms, 1,536 k-points) to 5.0 min (60 atoms, 96 k-points) on 16 vCPUs, summing to 3.0 h.", "phonopy, phonon spectrum and thermal properties from given force constants (10 atoms): 2 s on 4 vCPUs (AMD EPYC).", "phonopy, phonon density of states from given force constants (10 atoms): 2 s on 4 vCPUs (AMD EPYC).", "phonopy, phonon dispersion from given force constants (10 atoms): 1 s on 4 vCPUs (AMD EPYC).", "Together these used 48 vCPU-hours."]}}